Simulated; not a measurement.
{"formula": "LiCuVO4", "space_group": "Imma", "property": "band gap", "method": {"name": "HSE06, without phonons or spin–orbit coupling", "program": "dft", "known_error": "In our tests on nine magnetic oxides of copper, HSE06's gap was always wider than the measured one, by 1.4 eV on average."}, "notes": ["Whether the gap is direct is judged in the zone of the magnetic cell, which is twice as large as the crystal's primitive cell and folds its bands.", "Excitations within a partly filled d shell can absorb light far below this gap.", "The remaining notes are on the crystal's structure and ground state.", "r²SCAN can choose the wrong magnetic order, or give one to a crystal that really has none."], "caution": "The crystal's structure or ground state is in some doubt; see the notes after the results.", "structure": {"cell": {"a": 5.638, "b": 5.739, "c": 8.764}, "sites": [["Li", "4c", 0.25, 0.25, 0.25], ["Cu", "4a", 0, 0, 0], ["V", "4e", 0, 0.25, 0.6164], ["O", "8h", 0, 0.0137, 0.7269], ["O", "8i", 0.2366, 0.25, -0.001]], "relaxed_in": "r²SCAN", "starting_structure": "a measured one from the Crystallography Open Database"}, "values": {"band_gap_eV": 3.32, "gap_type": "indirect", "least_direct_gap_eV": 3.46, "sizes_of_the_largest_moments_within_atomic_spheres_μB": {"Cu": 0.76}}, "measured": ["Measured: optical gap 2.15 eV (single crystal, along b, ellipsometry on cooling).", "Measured: ordered moment 0.31 μB (orthorhombically distorted inverse spinel, single crystal, for Cu, elastic neutron diffraction)."], "ground_state": {"method": "r²SCAN", "program": "dft", "energy_above_hull_meV_per_atom": 5, "band_gap_eV": 1.08, "magnetic_order": "antiferromagnetic"}, "notes_on_the_results": {"notes": ["The remaining notes are on the crystal's structure and ground state.", "Learned potentials relaxed some other structures of this formula and put them higher, and DFT didn't calculate them, so one may still be lower."]}, "run_times": {"this_property": ["HSE06 single point with band energies (28 atoms, 24 k-points, bands at 3 k-points, spin-polarised): 81 s on 16 vCPUs (AMD EPYC)."]}}